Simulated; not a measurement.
{"formula": "C3H7MnNO6", "space_group": "Pna2_1", "property": "altermagnetism and spin splitting", "method": {"name": "r²SCAN+U+rVV10 (U = 1.7 eV on Mn)", "program": "dft", "known_error": "Its classing of a given order agreed with a second analysis for all 137 antiferromagnets in our tests, and r²SCAN overstated the largest splitting by 40% in the one metal that we set against photoemission (Yang et al., arXiv:2405.12575)."}, "notes": ["These values belong to the calculated collinear order, which may well not be the real one, and another order would have others.", "The remaining notes are on the crystal's structure and ground state.", "In our tests on oxides of divalent Mn or Ni, the gap in r²SCAN with a U was mostly too narrow, by up to 1.8 eV.", "r²SCAN+U+rVV10 can choose the wrong magnetic order, or give one to a crystal that really has none."], "caution": "Some of these results are doubtful; see the notes after them.", "values": {"is_altermagnet": true, "largest_spin_moment_within_a_sphere_μB": 4.28, "wave_type": "d", "mean_splitting_in_the_top_1_eV_of_filled_states_eV": 0.002, "mean_splitting_in_the_bottom_1_eV_of_empty_states_eV": 0.011, "largest_splitting_in_those_filled_states_eV": 0.016, "is_clearly_below_other_sorts_of_order": false, "best_other_order_less_best_altermagnet_meV_per_magnetic_atom": 0.0}, "structure": {"cell": {"a": 6.795, "b": 9.337, "c": 10.548}, "sites": [["N", "4a", 0.1566, 0.1316, -0.0017], ["H", "4a", 0.0135, 0.1024, 0.0207], ["H", "4a", 0.0617, 0.2342, 0.3688], ["H", "4a", 0.1407, 0.7668, 0.0652], ["H", "4a", 0.163, 0.1691, 0.9069], ["H", "4a", 0.2077, 0.2064, 0.0611], ["H", "4a", 0.1962, 0.9759, 0.344], ["H", "4a", 0.2463, 0.0433, 0.0061], ["Mn", "4a", 0.1054, 0.4963, 0.2091], ["C", "4a", 0.0506, 0.7908, 0.796], ["C", "4a", 0.196, 0.4658, 0.9219], ["C", "4a", 0.2475, 0.2887, 0.6391], ["O", "4a", 0.0175, 0.462, 0.8956], ["O", "4a", 0.0665, 0.7045, 0.7046], ["O", "4a", 0.1505, 0.9018, 0.813], ["O", "4a", 0.1498, 0.4017, 0.6255], ["O", "4a", 0.2306, 0.1989, 0.7271], ["O", "4a", 0.2339, 0.9573, 0.533]], "relaxed_in": "r²SCAN+U+rVV10 (U = 1.7 eV on Mn)", "starting_structure": "a measured one from the Crystallography Open Database"}, "ground_state": {"method": "r²SCAN+U+rVV10", "program": "dft", "energy_above_hull_meV_per_atom": 102, "magnetic_order": "antiferromagnetic", "kind_of_order_is_decided_in_this_method": false}, "notes_on_the_results": {"notes": ["In the calculated order, spins are opposed in all of the Mn–Mn pairs at 5.47 Å and in all at 5.72 Å. The real crystal's pattern can be another.", "It is an altermagnet, of d-wave type. No translation or inversion takes one spin's atoms to the other's, but a twofold screw rotation does. So the two spins' bands are split, with a sign that changes across two surfaces through Γ. Of the orders that were searched, the best that isn't an altermagnet lies within 0.5 meV per Mn of it, which is too close to rank. That compares the best order of each sort on the structure and k-points of the search's rougher runs, and so leaves out what each gains by relaxing. An order that alternates from cell to cell is no altermagnet. For each of the 7 distinct ways to double the cell, the one that is most like this order was also run, with no atom moved from this order's own relaxed structure. The lowest of those, which alternates across the (001) planes, lies within 0.5 meV per Mn of it, which is too close to rank. The energy that is given for the best other order counts the lowest of the doubled cells too.", "The splittings leave out spin–orbit coupling, and are between each band and the same band of the other spin at its k-point. A mean splitting is over a mesh of 251 k-points that is skewed to keep off the planes where symmetry allows no splitting. The largest splitting found in the top 1 eV of the filled states is 0.016 eV, between −0.07 and −0.06 eV from the valence top, at a point near k = (0.5, 0.17, 0.25). Bands are paired in order of energy, which understates a splitting where they cross. Here k is in the reciprocal axes of the conventional cell.", "The remaining notes are on the crystal's structure and ground state.", "The magnetic order is undecided, since the lowest states are too close to rank with confidence.", "The gap depends on the order: in r²SCAN+U+rVV10 and on the same k-points, another state, with a net moment of 2.5 μB per formula unit, has a gap that is 0.11 eV narrower."]}, "run_times": {"this_property": ["r²SCAN+U+rVV10 single point with band energies (72 atoms, 60 k-points, bands at 125 k-points, spin-polarised): 4.5 min on 16 vCPUs (AMD EPYC).", "r²SCAN+U+rVV10 single point, 8 runs (spin-polarised): from 29 s to 70 s (both of those: 144 atoms, 16 k-points) on 16 vCPUs (AMD EPYC), summing to 6.7 min.", "Together these used 3.0 vCPU-hours."]}}